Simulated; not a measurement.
{"material": "amorphous SiO₂/largely crystalline HfO₂ with an oxide layer of 75% Al and 25% Eu", "family": "dipole layers between amorphous silica and largely crystalline hafnia", "design": {"dopant": "Eu", "codopant": "Al", "share": 75}, "added_cations_1e14_per_cm2": {"Al": 5.44, "Eu": 1.81}, "method": "Learned potentials made this structure. NEP89 quenched the two films, and PET-MAD relaxed them, and then, with every mass set to 25 u, melted the middle of the stack at 5000 K, held it at 3200 K for 4.5 ps, cooled it to 1400 K in 9 ps and then to 100 K, and relaxed it. r²SCAN in VASP at 420 eV (PAW, Γ point, dipole correction) then relaxed it for up to 12 steps, towards 0.12 eV/Å. Atoms tagged 0 stayed where the potentials put them, and those tagged 2 moved as one body. A threshold shift is the vacuum step of a blank, which is the same stack with a layer of HfO₂, less this stack's. The learned potential is poor for open 4f shells, so it melted Y in place of Eu, and only the DFT relaxation tells the two apart. There Eu is trivalent, with its 4f electrons held in the core, so their levels are left out of the gap. Our DFT code has no PAW file of Eu, Gd or Yb with 4f in the core, so VASP calculated these cells. The undoped ones are our DFT code's.", "check_against_measurements": "This method missed its check: for six elements, differences between mean shifts were 0.32 V off, where 0.25 was allowed and predicting no change gives 0.44. That supports a large change's direction, and not its size. The other quantities are unchecked. Measured with Al alone, in other stacks: +40 mV for each 10¹⁴/cm² (Suarez-Segovia et al., IEEE Electron Device Letters), and +0.12 V for 0.56 nm of its oxide (Zheng et al., IEEE Transactions on Electron Devices, 2022). No measured shift was compared for Eu.", "limits": "There is no silicon channel, gate metal or fixed charge, and the layer was put at the interface by hand. The potentials have no explicit long-range electrostatics. PET-MAD's energies favour large dipoles more than r²SCAN's do, so it probably exaggerates differences between layers. The slab's free faces can set its gap. The melt's height is fixed by an assumed volume for each oxide, which the added thickness mostly repeats.", "note": "This is one small glass. Its step scatters from glass to glass by 0.6 to 1.2 V, depending on the layer, so only the mean of many is a prediction. A state's shares are of its weight inside VASP's PAW spheres, and another division would give other shares.", "zero_of_the_shifts": "The blank only adds HfO₂ to HfO₂, which should shift nothing, yet its vacuum step lies 0.26 ± 0.05 V from that of the stack with no layer, for an unknown cause. So the zero of these shifts is unsure by about that much, and those from the blank were mostly more negative than the measured ones.", "threshold_shift_of_all_cells_V": {"mean": 0.061, "standard_error": 0.088, "cells": 125, "mean_from_the_stack_with_no_layer": 0.329}, "r2SCAN": {"vacuum_step_hafnia_less_silica_eV": -0.842, "slab_gap_eV": 4.036, "highest_filled_state_shares": {"O": 0.97, "Si": 0.0, "Hf": 0.02, "Al": 0.0, "Eu": 0.01}, "lowest_empty_state_shares": {"O": 0.16, "Si": 0.0, "Hf": 0.82, "Al": 0.0, "Eu": 0.01}, "threshold_shift_V": -0.702, "largest_force_left_eV_per_angstrom": 0.177, "dopants": {"Al": {"effective_coordination_number": 4.29, "oxygen_bond_angstrom": 1.795, "share_of_its_oxygens_on_Si": 0.36, "share_of_its_oxygens_on_Hf": 0.73}, "Eu": {"effective_coordination_number": 4.92, "oxygen_bond_angstrom": 2.308, "share_of_its_oxygens_on_Si": 0.55, "share_of_its_oxygens_on_Hf": 0.55}}, "Si_O_Si_bridges": 41, "oxygens_on_one_Si": 14, "O_O_bonds": 0}, "structure_from_the_learned_potentials": {"cell_angstrom": [10.5, 10.5, 29.0], "elements": "O Si Si Si O O O Si O O O O O O O Si O O Si Si O O Si O O Si O O Si O Si O Si O Si O O O Si O O O O O Si Si O O O Si O O O O Si O O Si O O O O O Si O Si O Si Si Si O O O O O Hf O Hf O O Hf Hf Hf Hf Hf O O O Hf O O O O Hf O Hf O O O O O O O O O O O O O Hf O Hf Hf O Hf Hf O O O O Hf Hf O O O Hf O O Hf O Hf Hf Hf O O O Hf O O O O Hf O O O Al O Al O O O O O Al O O O O Eu Al O Al Al Eu", "tags": "11101010011010101100010010001110100001111110111101101010100001010011101011112111111121212122222122121222122212212221111121112221112222112212212111111111111111111111", "positions_angstrom": [[4.159, 9.173, 14.185], [7.344, 9.045, 10.552], [3.184, 8.851, 12.975], [6.634, 8.382, 7.628], [1.924, 1.44, 17.265], [3.826, 2.789, 8.943], [0.383, 8.644, 10.863], [9.465, 2.589, 8.396], [0.504, 2.255, 7.932], [10.254, 7.306, 15.06], [2.681, 10.033, 11.981], [0.215, 10.23, 7.89], [6.274, 8.728, 11.725], [9.564, 5.928, 6.209], [8.058, 10.462, 10.793], [0.152, 10.073, 6.254], [10.133, 6.148, 10.964], [7.646, 5.005, 11.304], [8.408, 1.641, 5.959], [4.251, 2.934, 7.404], [5.741, 6.997, 7.63], [7.701, 1.92, 12.336], [5.97, 5.375, 7.551], [7.142, 5.053, 6.488], [5.56, 6.489, 10.643], [5.689, 0.572, 6.222], [8.088, 7.968, 7.085], [10.138, 7.206, 8.519], [2.623, 1.015, 11.375], [9.955, 3.853, 11.825], [6.228, 5.039, 10.551], [8.391, 1.663, 7.594], [4.894, 2.519, 10.184], [6.766, 9.087, 9.071], [2.854, 0.858, 6.267], [1.548, 0.157, 5.595], [4.211, 0.313, 5.552], [1.492, 1.03, 10.152], [9.938, 7.49, 10.117], [8.993, 5.785, 13.422], [5.146, 3.905, 11.0], [9.39, 8.464, 12.994], [2.337, 2.063, 12.633], [4.683, 4.481, 7.104], [8.987, 8.253, 14.546], [5.383, 7.373, 11.977], [5.134, 4.807, 19.349], [9.062, 2.205, 9.945], [3.076, 2.492, 6.342], [7.225, 1.265, 16.531], [4.123, 1.329, 10.926], [6.43, 4.784, 8.987], [8.417, 7.867, 10.435], [9.149, 4.119, 8.0], [6.731, 2.377, 13.626], [2.651, 0.53, 7.877], [3.811, 7.72, 12.024], [9.586, 7.378, 6.986], [9.504, 0.503, 5.561], [8.792, 3.213, 5.561], [6.974, 1.133, 5.371], [6.403, 1.932, 9.955], [6.045, 9.573, 6.716], [7.773, 1.551, 10.734], [5.433, 1.809, 7.258], [8.686, 4.574, 6.506], [0.256, 0.043, 13.047], [0.335, 9.004, 12.45], [9.164, 5.207, 11.878], [1.196, 0.878, 8.511], [7.002, 1.428, 14.925], [10.424, 8.464, 6.089], [4.769, 2.344, 19.924], [1.205, 5.597, 16.246], [1.563, 2.275, 20.001], [7.045, 5.621, 14.548], [10.104, 1.132, 21.814], [3.185, 3.575, 19.594], [5.631, 5.203, 15.867], [7.787, 4.948, 18.892], [3.759, 5.248, 16.208], [9.789, 4.166, 19.528], [10.013, 8.208, 19.295], [6.291, 6.525, 19.449], [6.604, 4.911, 23.203], [1.408, 7.467, 19.949], [4.856, 8.863, 23.567], [0.024, 3.232, 17.925], [4.856, 7.495, 22.097], [2.734, 4.102, 17.673], [3.1, 3.661, 21.617], [6.604, 6.379, 21.808], [10.108, 3.66, 21.62], [10.104, 4.91, 23.205], [3.102, 1.132, 21.811], [0.667, 1.048, 18.735], [4.851, 3.614, 23.567], [1.357, 8.86, 23.569], [3.442, 6.98, 15.317], [10.103, 6.38, 21.812], [9.949, 6.053, 18.537], [1.356, 3.613, 23.579], [1.353, 0.802, 23.629], [8.354, 0.806, 23.628], [8.574, 5.502, 16.049], [8.35, 6.058, 23.626], [6.611, 3.658, 21.619], [4.855, 0.804, 23.621], [4.788, 7.739, 19.942], [4.855, 2.245, 22.096], [6.612, 8.908, 21.614], [1.237, 3.24, 16.208], [1.354, 7.494, 22.094], [1.353, 6.056, 23.626], [8.355, 7.497, 22.095], [1.522, 5.959, 18.29], [8.427, 2.631, 19.934], [9.328, 9.657, 15.355], [3.772, 9.406, 17.291], [6.592, 7.043, 17.611], [10.104, 10.157, 23.2], [3.044, 8.53, 19.079], [9.69, 10.106, 18.706], [7.346, 3.798, 13.993], [3.106, 6.38, 21.812], [6.606, 10.16, 23.199], [10.106, 8.909, 21.613], [1.86, 10.116, 19.29], [6.55, 3.241, 19.28], [8.235, 7.459, 19.983], [1.353, 2.247, 22.103], [8.356, 2.249, 22.101], [3.103, 10.156, 23.198], [8.359, 3.614, 23.578], [8.938, 8.107, 17.494], [0.181, 3.993, 14.615], [3.103, 4.909, 23.203], [6.608, 1.131, 21.809], [6.856, 10.129, 16.808], [4.856, 6.057, 23.629], [8.358, 8.863, 23.57], [1.658, 7.738, 15.71], [3.103, 8.908, 21.612], [2.993, 3.725, 15.033], [1.368, 4.759, 19.842], [0.267, 0.054, 14.854], [1.596, 9.754, 15.632], [3.629, 2.322, 14.047], [7.5, 7.792, 14.893], [3.382, 6.633, 17.952], [5.832, 6.519, 13.251], [6.482, 2.324, 17.513], [5.178, 2.438, 13.295], [9.992, 5.52, 14.979], [3.733, 1.135, 15.265], [8.79, 1.134, 16.929], [1.6, 8.299, 13.349], [0.503, 1.697, 15.124], [0.116, 2.418, 13.053], [8.354, 6.396, 17.552], [1.195, 7.991, 17.639], [8.669, 9.838, 17.161], [2.914, 0.219, 16.413], [5.428, 8.566, 15.907]]}, "structure_after_r2SCAN": {"cell_angstrom": [10.5, 10.5, 29.0], "elements": "O Si Si Si O O O Si O O O O O O O Si O O Si Si O O Si O O Si O O Si O Si O Si O Si O O O Si O O O O O Si Si O O O Si O O O O Si O O Si O O O O O Si O Si O Si Si Si O O O O O Hf O Hf O O Hf Hf Hf Hf Hf O O O Hf O O O O Hf O Hf O O O O O O O O O O O O O Hf O Hf Hf O Hf Hf O O O O Hf Hf O O O Hf O O Hf O Hf Hf Hf O O O Hf O O O O Hf O O O Al O Al O O O O O Al O O O O Eu Al O Al Al Eu", "tags": "11101010011010101100010010001110100001111110111101101010100001010011101011112111111121212122222122121222122212212221111121112221112222112212212111111111111111111111", "positions_angstrom": [[3.952, 8.994, 14.16], [7.309, 8.969, 10.559], [3.021, 8.708, 12.908], [6.634, 8.382, 7.628], [1.776, 1.335, 17.41], [3.826, 2.789, 8.943], [0.277, 8.632, 10.819], [9.465, 2.589, 8.396], [0.504, 2.255, 7.932], [10.152, 7.133, 15.028], [2.597, 9.939, 11.943], [0.215, 10.23, 7.89], [6.2, 8.656, 11.695], [9.564, 5.928, 6.209], [8.07, 10.367, 10.806], [0.152, 10.073, 6.254], [10.119, 6.14, 11.005], [7.642, 4.985, 11.265], [8.408, 1.641, 5.959], [4.251, 2.934, 7.404], [5.741, 6.997, 7.63], [7.665, 1.827, 12.285], [5.97, 5.375, 7.551], [7.142, 5.053, 6.488], [5.488, 6.399, 10.64], [5.689, 0.572, 6.222], [8.088, 7.968, 7.085], [10.138, 7.206, 8.519], [2.567, 0.932, 11.377], [9.952, 3.81, 11.745], [6.213, 4.979, 10.553], [8.391, 1.663, 7.594], [4.876, 2.434, 10.179], [6.766, 9.087, 9.071], [2.854, 0.858, 6.267], [1.548, 0.157, 5.595], [4.211, 0.313, 5.552], [1.446, 0.996, 10.151], [9.881, 7.439, 10.104], [8.898, 5.658, 13.422], [5.199, 3.788, 11.024], [9.259, 8.299, 12.946], [2.251, 1.924, 12.662], [4.683, 4.481, 7.104], [8.867, 8.038, 14.496], [5.279, 7.314, 11.943], [4.922, 4.568, 19.004], [9.035, 2.14, 9.928], [3.076, 2.492, 6.342], [7.182, 1.087, 16.455], [4.054, 1.27, 10.904], [6.43, 4.784, 8.987], [8.337, 7.755, 10.399], [9.149, 4.119, 8.0], [6.661, 2.235, 13.569], [2.651, 0.53, 7.877], [3.704, 7.643, 11.921], [9.586, 7.378, 6.986], [9.504, 0.503, 5.561], [8.792, 3.213, 5.561], [6.974, 1.133, 5.371], [6.362, 1.793, 9.919], [6.045, 9.573, 6.716], [7.747, 1.449, 10.686], [5.433, 1.809, 7.258], [8.686, 4.574, 6.506], [0.126, -0.129, 13.054], [0.199, 8.864, 12.421], [9.144, 5.152, 11.87], [1.196, 0.878, 8.511], [7.176, 1.364, 14.855], [10.424, 8.464, 6.089], [4.347, 2.058, 19.727], [0.91, 5.346, 16.202], [0.877, 1.848, 19.871], [6.88, 5.491, 14.494], [9.667, 0.716, 21.629], [2.53, 2.897, 19.362], [5.434, 4.985, 15.723], [7.512, 4.646, 18.795], [3.598, 5.043, 16.199], [9.42, 3.826, 19.397], [9.678, 7.885, 19.201], [5.929, 6.269, 19.294], [6.167, 4.495, 23.018], [1.059, 7.099, 19.842], [4.419, 8.447, 23.382], [-0.287, 2.958, 17.767], [4.419, 7.079, 21.912], [2.464, 3.918, 17.632], [2.663, 3.244, 21.432], [6.167, 5.963, 21.623], [9.671, 3.244, 21.435], [9.667, 4.493, 23.021], [2.665, 0.715, 21.627], [0.054, 0.766, 18.444], [4.414, 3.198, 23.382], [0.92, 8.444, 23.384], [3.219, 6.676, 15.184], [9.666, 5.963, 21.628], [9.672, 5.732, 18.461], [0.919, 3.197, 23.394], [0.916, 0.386, 23.444], [7.917, 0.39, 23.443], [8.36, 5.286, 15.981], [7.914, 5.642, 23.441], [6.174, 3.242, 21.435], [4.418, 0.388, 23.436], [4.359, 7.372, 19.79], [4.418, 1.829, 21.911], [6.175, 8.492, 21.429], [1.046, 3.058, 16.138], [0.916, 7.078, 21.909], [0.916, 5.64, 23.442], [7.918, 7.08, 21.91], [1.217, 5.646, 18.26], [8.052, 2.288, 19.759], [9.162, 9.446, 15.323], [3.497, 9.196, 17.308], [6.301, 6.795, 17.473], [9.667, 9.74, 23.015], [2.614, 8.312, 19.006], [9.212, 9.755, 18.708], [7.121, 3.732, 13.8], [2.669, 5.964, 21.627], [6.17, 9.744, 23.014], [9.669, 8.493, 21.428], [1.318, 9.819, 19.055], [6.163, 2.986, 19.154], [7.871, 7.101, 19.818], [0.916, 1.831, 21.918], [7.919, 1.833, 21.916], [2.666, 9.74, 23.014], [7.922, 3.198, 23.393], [8.655, 7.779, 17.39], [-0.057, 3.77, 14.585], [2.666, 4.492, 23.019], [6.171, 0.714, 21.624], [6.704, 9.978, 16.651], [4.419, 5.64, 23.444], [7.921, 8.447, 23.385], [1.523, 7.512, 15.783], [2.666, 8.492, 21.427], [2.83, 3.523, 15.034], [1.015, 4.345, 19.734], [0.108, -0.158, 14.845], [1.389, 9.543, 15.701], [3.506, 2.117, 14.079], [7.374, 7.611, 14.841], [2.979, 6.499, 17.719], [5.685, 6.48, 13.245], [6.343, 2.104, 17.375], [5.089, 2.121, 13.358], [9.845, 5.336, 15.005], [3.502, 0.944, 15.316], [8.739, 0.842, 16.968], [1.464, 8.155, 13.274], [0.374, 1.473, 15.151], [-0.084, 2.242, 12.986], [8.065, 6.082, 17.522], [0.835, 7.719, 17.621], [8.403, 9.488, 17.079], [2.676, 0.061, 16.488], [5.214, 8.348, 15.859]]}, "run_times": ["melt and quench of 2 cells with the learned potential PET-MAD, 64 runs (164 atoms): 3,118 to 6,490 s each on 4 vCPUs (AMD EPYC).", "r²SCAN relaxation in VASP, 128 runs (164 atoms): 824 to 10,440 s each on 16 vCPUs (AMD EPYC, Intel Xeon).", "HSE06 single point in VASP, 4 runs (164 atoms): 1,146 to 2,116 s each on 16 vCPUs (AMD EPYC)."]}